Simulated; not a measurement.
{"formula": "Li2PtH6", "space_group": "Fm-3m", "property": "point defect", "of": {"defect": "interstitial Li"}, "method": {"name": "HSE06 supercell at one k-point, with the atoms held where r²SCAN left them after a search in PBEsol, and corrected for its size", "program": "VASP 6.6.1, with our DFT code for the band gap and the permittivities, and pydefect 0.10.1 for the correction"}, "notes": ["Charges from +1 to −1 were calculated, in a supercell of 72 atoms whose images lie 9.5 Å apart. There, at one mean-value k-point, away from Γ, VASP relaxed seven defect structures with PBEsol, and then, with r²SCAN, the best at each charge that the defect held. A relaxation stops, often at its first step in the second functional, once it is predicted to gain under 4 meV more in the first or 8 meV in the second, and that gain is counted. One that runs out of steps may have up to 50 meV left. The size correction (after Kumagai and Oba) uses a static permittivity of 12.3.", "This method can miss carriers that trap themselves on low-spin Co in its oxides, so it may miss one on Pt here, and a shallow level may in truth be deep.", "Only its likeliest places were calculated, so a lower one may have been missed. Only the nearest neighbours are listed, so longer bonds may be left out.", "A shallow level's depth isn't the hybrid's own, since the model takes its mass and permittivity from the study in r²SCAN. In such a compound of Pt, HSE06's gap may be too wide as well as too narrow, and the levels' depths err with it.", "The remaining notes are on the crystal's structure and ground state.", "The gap in r²SCAN is typically 20 to 30% too narrow, by our tests."], "values": {"host_band_gap_eV": 3.9, "stable_charges": [1, 0], "transition_levels": [{"charges": "+1/0", "above_valence_band_eV": 3.86, "below_conduction_band_eV": 0.03, "kind": "shallow donor"}]}, "structure": {"cell": {"a": 6.692}, "sites": [["Li", "8c", 0.25, 0.25, 0.25], ["Pt", "4a", 0, 0, 0], ["H", "24e", 0.2436, 0, 0]], "relaxed_in": "r²SCAN", "starting_structure": "a calculated one from the Materials Project"}, "ground_state": {"method": "r²SCAN", "program": "our DFT code", "energy_above_hull_meV_per_atom": 0, "magnetic_order": "none"}, "notes_on_the_results": {"notes": ["VASP then ran HSE06 on three of the defect's structures and on the perfect cell, with the atoms held. Those are the states that were stable in r²SCAN or might become so, and the hybrid hasn't tested any other charge. The valence-band top is the perfect cell's highest level, moved by r²SCAN's step from its k-point to the true top, and the gap of 3.9 eV is HSE06's by our DFT code. These values leave out spin–orbit coupling, which narrows the ground state's gap by 0.06 eV.", "As the Fermi level rises through the gap, the defect's charge goes from +1 to 0. (+1/0) is shallow: no deeper state of its electron was found, and a hydrogen-like model with a calculated band mass of 0.38 free-electron masses binds it by roughly 0.034 eV. No negative state was found to be stable in the gap (though the crossing (+1/−1) lies only 0.30 eV inside the conduction band).", "Counting from the valence-band top, the study from r²SCAN's energies, in the same gap, has (+1/0) shallow, about 0.034 eV from the conduction-band bottom by a hydrogen-like model.", "At a charge of +1, it has 6 H at 1.76 Å."], "on_the_method": {"known_error": "This sort of defect wasn't checked systematically, but donors' levels deeper than 0.1 eV were 0.3 eV from measured ones on average, and anion vacancies' 0.5 eV."}}, "run_times": {"this_property": ["Our DFT code, HSE06 single point with band energies (9 atoms, 4×4×4 k-mesh, bands at 2 k-points): 4 s on 16 vCPUs (Intel Xeon).", "Our DFT code, r²SCAN single point with band energies (9 atoms, 6×6×6 k-mesh, bands at 4 k-points): 3 s on 4 vCPUs (AMD EPYC).", "Our DFT code, r²SCAN DFPT Γ-point phonons, permittivity and Born charges with their ground state (9 atoms, 5×5×5 k-mesh, 6×6×6 k-mesh for the field's response in a reduced basis, 10×10×10 k-mesh for the sum of the electric susceptibility): 71 s on 4 vCPUs (Intel Xeon).", "pydefect, finite-size charge corrections, 9 runs: 2 to 3 s each on 4 vCPUs (AMD EPYC), summing to 22 s.", "Its runs, timed or not, include those on the perfect crystal, and the semilocal search for the defect's structures."]}}